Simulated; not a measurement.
{"formula": "La5Ge3", "space_group": "P6_3/mcm", "property": "a structure, formation energy and energy above competing phases from up to four learned potentials", "method": {"name": "a look by learned potentials, starting from the crystal as relaxed in r²SCAN", "program": "UPET 0.3.1; MACE 0.3.16; ASE 3.30", "run_in": "the learned potential PET-OMATPES", "as_run": ["Learned potentials relaxed the crystal again, with its symmetry kept, so the structure and all values here come from their relaxations and not from DFT's. They give no moments and no gap. This is PET-OMATPES's structure."], "in_general": "Up to four learned potentials, and not DFT, relax the crystal, its elements and its likeliest competing phases: PET-MAD 1.6 and PET-OMATPES, which learned r²SCAN, and PET-OMat and MACE-MPA-0, which learned PBE. The first that suits it gives the values. None has dispersion or tells magnetic orders apart. For nine in ten dense, nonmagnetic crystals, volume was within 1% of r²SCAN's, and energy above competing phases within 25 meV per atom. ASE relaxes each structure, and our own scripts compare their energies. A gas is taken as a solid, with a fixed correction to r²SCAN's gas in the potentials that learned that functional."}, "notes": ["potential | learned from | space group | volume (Å³ per atom) | formation energy (eV per atom) | height above the lowest mixture (meV per atom) | height above the formula's lowest other listed structure (meV per atom)", "Fixed settings of the potentials' relaxations of a crystal and its competing phases, unless a run says otherwise: BFGS moves the atoms and the cell together, in steps of up to 0.15 Å, until the forces are under 0.003 eV/Å or ten energies in a row lie within 0.04 meV per atom. It stops after 300 steps, or fewer in a cell of over 20 atoms, and has then settled only if its energy moved by under 2 meV per atom in the last fifth of those steps."], "values": {"volume_in_a_learned_potential_at_its_own_relaxed_structure_in_Å³_per_atom": 30.62, "formation_energy_in_a_learned_potential_at_its_own_relaxed_structures_in_eV_per_atom": -0.832, "energy_above_competing_phases_in_a_learned_potential_at_its_own_relaxed_structures_in_meV_per_atom": 20}, "structure": {"cell": {"a": 9.028, "c": 6.955}, "sites": [["La", "4d", "1/3", "2/3", 0], ["La", "6g", 0.2502, 0, 0.25], ["Ge", "6g", 0.6091, 0, 0.25]], "relaxed_in": "r²SCAN", "starting_structure": "a calculated one from the Materials Project"}, "notes_on_the_results": {"notes": ["Learned potentials relaxed the crystal again, with its symmetry kept, so the structure and all values here come from their relaxations and not from DFT's. They give no moments and no gap. This is PET-OMATPES's structure.", "Relaxed La₅Ge₃: space group P6_3/mcm, 16 atoms in the primitive cell, 30.62 Å³ per atom, 6.19 g/cm³", "{\"group\": \"P6_3/mcm\", \"cell\": {\"a\": 8.988, \"c\": 7.003}, \"sites\": [[\"La\", \"4d\", \"1/3\", \"2/3\", 0], [\"La\", \"6g\", 0.2473, 0, 0.25], [\"Ge\", \"6g\", 0.6049, 0, 0.25]]}", "Neighbours: La1 has 6 Ge at 3.27 Å and 8 La (2 at 3.50 and 6 at 3.87 Å). La2 has 5 Ge (2 at 3.11, 1 at 3.21 and 2 at 3.74 Å) and 6 La (2 at 3.85 and 4 at 3.87 Å). Ge has 9 La (7 at 3.11 to 3.27 and 2 at 3.74 Å). The shortest Ge–Ge distance is 3.98 Å.", "PET-OMATPES | r²SCAN | P6_3/mcm | 30.62 | −0.832 | 20 | −7", "PET-OMat | PBE | P6_3/mcm | 30.52 | −0.696 | 29 | 14", "MACE-MPA-0 | PBE | P6_3/mcm | 29.92 | −0.716 | 19 | 9", "Each potential's energies are on its own scale. It relaxed the elements too, and the listed phases that were likeliest to compete: 4 compounds of other formulas and one other structure of this formula. In PET-OMATPES the energy above these competing phases is 20 meV per atom, which is the height above the mixture.", "PET-MAD is left out, since it learned from calculations without spin. Given the above, the following numbers count as no result, and can be far off. PET-MAD gave a volume of 30.07 Å³ per atom, a formation energy of −0.800 eV per atom, a height of 47 meV per atom above the lowest mixture and a height of 9 meV per atom above the formula's lowest other listed structure.", "In PET-OMATPES, the lowest mixture is 58% La₄Ge₃ (structure by analogy, space group I-43d) and 42% La₇Ge₃ (from Alexandria, space group P6_3mc), by atoms. In PET-OMat and PET-MAD, it is 88% La₄Ge₃ (structure by analogy, space group I-43d) and 12% elemental La (space group P6_3/mmc), by atoms. In MACE-MPA-0, it is 70% La₄Ge₃ (structure by analogy, space group I-43d) and 30% La₃Ge (structure by analogy, space group P4_2/n), by atoms. In each potential, the formula's lowest other listed structure is La₅Ge₃ (structure by analogy, space group I4/mcm).", "Relaxing the crystal took 14 steps in PET-OMATPES (from PET-MAD's result), 14 steps in PET-OMat and 12 steps in MACE-MPA-0."]}, "run_times": {"this_calculation": ["The learned potentials MACE-MPA-0, PET-MAD, PET-OMat and PET-OMATPES, relaxation in each, 10 runs: from 25 s (2 atoms) to 41 s (4 atoms) on 4 vCPUs (AMD EPYC), summing to 5.3 min."]}}